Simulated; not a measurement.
{"formula": "Ta3GaB2", "space_group": "P6_3/mmc", "property": "Bader charges", "method": {"name": "r²SCAN, with Bader's analysis of the density", "program": "our DFT code", "known_error": "In our tests on over 100 crystals, our DFT code's and VASP's mean charges of an element differed by 0.01 e in the median, and by about 0.3 e at most, in perchlorates, where our DFT code's match a calculation with all the electrons."}, "notes": ["Sites are numbered by element in the order of the structure's list, and are given only where an element's atoms differ by 0.05 e or more.", "A Bader charge is not an oxidation state: in a salt it's usually smaller, and in an alloy it also counts how the atoms share the space.", "Our own script averages the atoms' charges, and gives any maximum of the density on a bond between two like atoms of a non-metal or metalloid to those atoms.", "Electrons between the atoms, as in an electride, count as an atom's unless the density has a maximum there.", "The values leave out spin–orbit coupling."], "structure": {"cell": {"a": 3.238, "c": 18.461}, "sites": [["Ta", "2a", 0, 0, 0], ["Ta", "4f", "1/3", "2/3", 0.1372], ["Ga", "2b", 0, 0, 0.25], ["B", "4f", "1/3", "2/3", 0.573]], "relaxed_in": "r²SCAN", "starting_structure": "a calculated one from the Open Quantum Materials Database"}, "values": {"mean_charges_e": {"Ta": 1.38, "Ga": -0.71, "B": -1.71}, "charges_of_unlike_sites_e": {"Ta1": 1.58, "Ta2": 1.27}, "mean_basin_volumes_Å3": {"Ta": 13.5, "Ga": 19.3, "B": 12.0}}, "ground_state": {"method": "r²SCAN", "program": "our DFT code", "energy_above_hull_meV_per_atom": 104, "magnetic_order": "none"}, "run_times": {"this_property": ["Our DFT code, r²SCAN single point with Bader charges (12 atoms, 675 k-points): 38 s on 4 vCPUs (Intel Xeon)."]}}